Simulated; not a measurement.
{"material": "amorphous Ta₈₈La₁₂ oxide", "nominal_atomic_percent": {"La": 3.55, "O": 70.41, "Ta": 26.04}, "how_its_cells_were_made": "The learned potential PET-MAD-S 1.6 cooled 6 melts of about 101 atoms (starting temperature 4000 to 4500 K) at 89 to 98 K/ps, with its pressure corrected to DFT's, to 45% of their starting temperature, and then to 300 K in a few ps. VASP, in r²SCAN+rVV10 without spin, then relaxed each glass's atoms and volume at 0 K. Springs kept the hot anions from pairing. So fast a quench leaves more disorder than a real glass has, and the composition may really crystallise or unmix.", "cell": "Number 6 of 6. One cell's values scatter about the glass's.", "atoms_in_the_cell": {"La": 4, "O": 71, "Ta": 26}, "structure": {"method": "A learned potential's quench, last relaxed in r²SCAN+rVV10 by our DFT code.", "cubic_cell_side_angstrom": 11.26, "positions_angstrom": {"La": [[1.25, 8.06, 0.59], [8.82, 4.68, 1.91], [7.32, 9.73, 7.98], [4.07, 7.56, 8.64]], "O": [[0.2, 8.25, 4.66], [0.77, 3.43, 3.52], [7.69, 9.25, 1.48], [2.93, 0.06, 10.04], [2.31, 8.73, 7.1], [7.85, 10.99, 10.19], [0.9, 9.02, 9.67], [6.54, 7.45, 7.85], [4.95, 9.63, 6.81], [3.32, 8.64, 10.56], [7.44, 10.2, 5.38], [10.59, 1.89, 5.74], [6.87, 1.66, 8.54], [1.09, 10.71, 5.23], [3.38, 3.8, 3.74], [10.34, 2.73, 1.59], [5.45, 9.54, 9.48], [8.0, 5.28, 8.7], [8.43, 6.39, 6.1], [4.56, 4.52, 0.73], [0.11, 0.76, 2.72], [7.85, 1.58, 6.26], [7.75, 8.15, 10.27], [8.54, 2.05, 3.83], [3.18, 5.42, 9.73], [5.67, 6.09, 9.98], [7.24, 3.93, 6.13], [3.62, 11.09, 4.36], [3.26, 7.42, 1.95], [6.44, 3.35, 10.63], [5.45, 0.71, 10.87], [0.04, 11.06, 7.65], [6.26, 11.02, 3.25], [9.62, 3.75, 7.32], [1.25, 2.39, 11.13], [2.68, 0.12, 7.21], [2.55, 1.5, 2.54], [4.48, 9.89, 1.4], [0.19, 4.1, 9.43], [5.31, 5.91, 6.13], [3.43, 3.0, 9.87], [8.97, 2.49, 9.94], [3.02, 8.48, 4.74], [4.72, 5.8, 3.64], [8.67, 8.13, 4.06], [2.02, 5.98, 4.34], [10.82, 5.98, 2.48], [1.82, 4.29, 1.29], [2.09, 1.73, 5.06], [1.46, 2.21, 7.88], [5.64, 4.13, 8.15], [2.03, 9.78, 2.52], [9.67, 4.36, 4.35], [9.4, 9.04, 6.74], [4.37, 3.4, 5.83], [7.29, 6.21, 1.0], [7.89, 1.62, 1.08], [11.13, 6.01, 5.63], [5.59, 1.37, 5.38], [0.89, 6.05, 10.92], [5.68, 8.42, 3.47], [8.76, 10.93, 3.33], [6.79, 4.24, 2.82], [0.11, 7.64, 7.25], [2.8, 6.12, 6.66], [9.2, 5.24, 10.78], [9.56, 9.45, 9.28], [5.05, 2.29, 2.87], [9.81, 11.05, 0.77], [4.49, 1.69, 7.84], [10.2, 8.35, 0.5]], "Ta": [[7.32, 0.61, 4.55], [7.54, 6.34, 10.48], [9.39, 1.05, 2.09], [1.07, 2.58, 1.72], [8.92, 9.51, 11.23], [3.95, 2.0, 4.37], [4.93, 4.3, 10.06], [7.33, 9.32, 3.31], [0.27, 5.15, 3.91], [4.35, 10.24, 10.79], [6.09, 2.51, 7.06], [1.69, 4.47, 10.59], [3.86, 8.79, 2.86], [3.81, 5.2, 5.19], [9.06, 3.09, 5.64], [9.58, 4.03, 9.24], [7.13, 1.45, 10.52], [3.37, 10.01, 6.08], [9.8, 7.69, 5.55], [2.95, 1.48, 8.8], [5.01, 4.23, 2.51], [1.66, 0.04, 3.51], [1.51, 7.38, 5.82], [0.85, 1.05, 6.46], [6.97, 5.8, 7.08], [11.1, 9.28, 8.26]]}}, "density": {"method": "The volume that VASP's r²SCAN+rVV10 gave after the learned potential's quench.", "known_error": "It was 4% from the measured density (root mean square) in 45 oxide glasses and dense films.", "g_per_cm3": 7.44}, "thermal_conductivity": {"method": "Calculated by the harmonic theory of Allen and Feldman, in r²SCAN+rVV10 without spin, by our plane-wave PAW DFT code. That relaxed the cell's atoms again at its volume, to 0.003 eV/Å, and found its force constants by perturbation theory, at 500 eV and Γ. They were interpolated to 4×4×4 wavevectors, with the long-ranged forces of the Born charges. A mode's diffusivity sums its couplings to the others by the heat flux, and we gave that sum's delta function a Gaussian's standard deviation of 1.1 meV, which is four spacings of the lower half of the modes. The modes have Bose–Einstein statistics, and the structure is frozen at every temperature. Anharmonicity, the long free paths of sound waves, any electrons' heat and a film's interfaces are left out.", "known_error": "It usually reads low, and it failed its check on films. For about 55 bulk oxide glasses at room temperature, it gave a median 0.8 of the measured value, and 0.65 to 1.1 for eight in ten. About a quarter of those were measured as diffusivities, which we multiplied by our own heat capacities. For 19 oxide and nitride films the median was 0.8 too, but that range was 0.5 to 1.6, and it predicted the changes between one laboratory's films no better than assuming none. In–Zn and In–Ga–Zn oxides read 0.45 to 0.75, and no oxide of Hf or Zr could be checked. Other temperatures are nearly unchecked, and the cold values can be much lower still, as Si₃N₄'s was at 100 K.", "at_300_k_w_per_m_k": 0.643, "along_x_y_and_z_at_300_k_w_per_m_k": [0.728, 0.562, 0.638], "by_temperature_w_per_m_k": {"100 K": 0.341, "150 K": 0.453, "200 K": 0.536, "250 K": 0.597, "300 K": 0.643, "400 K": 0.703, "500 K": 0.738, "600 K": 0.76}}, "dielectric_response": {"method": "Perturbation theory in r²SCAN+rVV10 by our DFT code, on a shifted 2×2×2 mesh, with the ions' part from the harmonic modes at Γ. One soft mode can dominate that part in a cell.", "known_error": "These weren't themselves checked against measurements. In 356 oxide cells both constants were a median 2% above those of a method in VASP, whose static constant erred by about 25% against measured oxides. That one was 1.6 to 1.8 times too high for five of nine films with much La or Zr, and only 0.4 to 0.6 of the four highest measured constants, those of Nb₂O₅, SrTa₂O₆, LaLuO₃ and a bismuth borate.", "electronic_dielectric_constant": 4.18, "static_dielectric_constant": 18.7, "mean_born_charges_e": {"La": 4.65, "O": -2.4, "Ta": 5.83}}, "run_times": ["r²SCAN+rVV10 relaxation, perturbation theory with a field and Allen–Feldman sums in our DFT code (101 atoms): 655 s on 16 vCPUs (AMD EPYC)."]}